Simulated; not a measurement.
{"formula": "NaBa4Sb3O12", "space_group": "Im-3m", "property": "surface energy and band edges", "of": {"face": "(3 1 0)", "terminations": ["O, with NaBa2SbO2 at 0.48 Å beneath it as cut", "3 O, with Ba2Sb2O2 at 0.64 Å beneath it as cut"]}, "method": {"name": "r²SCAN on a slab", "program": "dft"}, "notes": ["The cut parts a slightly buckled plane of atoms, and a face that ends in the whole plane can have very different values.", "The cut breaks 25.7 Ba–O (2.93 to 2.94 Å), 4.6 Sb–O (1.89 to 2.08 Å) and 2.8 Na–O (2.26 Å) bonds per nm², for the two new faces together.", "The slab's two sides differ, so its energy and stress are their means, and any pair of numbers is in the order of the terminations.", "The slab is bare and stoichiometric. A learned potential (PET-OMat) chose its cut.", "The values leave out spin–orbit coupling.", "The remaining notes are on the crystal's structure and ground state.", "The gap in r²SCAN is typically 20 to 30% too narrow, by our tests."], "caution": "Some of these results are doubtful; see the notes after them.", "structure": {"cell": {"a": 8.3}, "sites": [["Na", "2a", 0, 0, 0], ["Ba", "8c", 0.25, 0.25, 0.25], ["Sb", "6b", 0, 0.5, 0.5], ["O", "12d", 0.25, 0, 0.5], ["O", "12e", 0.2724, 0, 0]], "relaxed_in": "r²SCAN", "starting_structure": "a measured one from the Crystallography Open Database", "slab": {"atoms": 120, "thickness_A": 15.7, "surface_cell": {"a": 8.3, "b": 13.76, "gamma": 107.5}}}, "values": {"mean_surface_energy_J_per_m2": null, "ionisation_energy_eV": null, "electron_affinity_eV": null}, "ground_state": {"method": "r²SCAN", "program": "dft", "energy_above_hull_meV_per_atom": 0, "magnetic_order": "none"}, "notes_on_the_results": {"notes": ["As cut, the slab has an electric field inside, from a polar cut or from charge that passes between its sides, and it wasn't relaxed. Another termination of this face needn't have one. Such a field tilts a slab's levels, and makes its energy depend on its thickness. So its figures are unreliable, and none is given as a value."], "on_the_method": {"known_error": "None applies, since it gives no value."}}, "run_times": {"this_property": ["The learned potential PET-OMat, first guess at the structure, which DFT may not use (20 atoms): 10 s on 4 vCPUs (AMD EPYC).", "The learned potential PET-OMat, screening and relaxations of candidate slabs, 4 runs (at most 128 atoms): from 56 s (1 face) to 6.2 min (8 faces) on 16 vCPUs, summing to 11 min.", "r²SCAN relaxation in a fixed cell, 7 runs (cell with vacuum): from 30 s (60 atoms, 4 k-points, 8 steps) to 6.5 min (120 atoms, 15 k-points, 6 steps) on 16 vCPUs (AMD EPYC), summing to 17 min.", "r²SCAN single point, 18 runs: from 22 s (60 atoms, 9 k-points, cell with vacuum) to 8.3 min (120 atoms, 28 k-points, cell with vacuum) on 16 vCPUs (AMD EPYC), summing to 40 min.", "r²SCAN single point, 5 runs: from 8 s (20 atoms, 54 k-points) to 46 s (60 atoms, 4 k-points, cell with vacuum) on 4 vCPUs (AMD EPYC), summing to 1.9 min.", "r²SCAN single point with band energies, 3 runs (cell with vacuum): from 1.8 min (100 atoms, 9 k-points, bands at 16 k-points) to 8.9 min (120 atoms, 28 k-points, bands at 15 k-points) on 16 vCPUs (AMD EPYC), summing to 13 min.", "r²SCAN single point with band energies, 2 runs (20 atoms, bands at 1 k-point): 6 s (3×3×3 k-mesh) and 8 s (32 k-points) on 4 vCPUs (AMD EPYC).", "HSE06 single point (20 atoms, 32 k-points): 21 s on 16 vCPUs (AMD EPYC).", "HSE06 single point, 2 runs (cell with vacuum): 49 s (60 atoms, 4 k-points) and 9.9 min (80 atoms, 9 k-points) on 16 vCPUs (AMD EPYC).", "Together these used 25 vCPU-hours.", "These runs were for 7 cuts of its faces together."]}}